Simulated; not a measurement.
{"formula": "Sc3RhSi3", "space_group": "Pnma", "property": "vacancy", "of": {"defect": "Rh vacancy", "charge": 0}, "method": {"name": "r²SCAN supercell, relaxed in a fixed cell", "program": "dft", "known_error": "In 25 pure metals the vacancy's energy was 0.3 eV from the measured one on average and up to 1.1 eV off; no alloy or metallic compound was checked, and of magnetic compounds only two oxides, whose O vacancies were 0.3 and 0.9 eV too high."}, "notes": ["Those differ slightly, which adds to the error of any difference between the runs, and can by itself fail a check.", "It is in a ferromagnetic supercell of 84 atoms that repeats every 10.2 Å.", "In the compound the chemical potential of Rh is at most its element's, and wherever it is lower, the vacancy costs less by as much."], "caution": "The crystal's structure or ground state is in some doubt; see the notes after the results.", "values": {"formation_energy_with_its_atom_put_in_its_element_eV": 3.62, "the_same_with_no_atom_moved_eV": 3.76, "element_as": "fcc Rh (space group Fm-3m)", "change_of_net_moment_muB": -1.2}, "structure": {"cell": {"a": 11.679, "b": 4.016, "c": 10.194}, "sites": [["Sc", "4c", 0.0206, 0.25, 0.1227], ["Sc", "4c", 0.1017, 0.25, 0.42], ["Sc", "4c", 0.2996, 0.25, 0.1581], ["Rh", "4c", 0.1784, 0.25, 0.8887], ["Si", "4c", 0.0446, 0.25, 0.6946], ["Si", "4c", 0.3228, 0.25, 0.5138], ["Si", "4c", 0.3419, 0.25, 0.7494]], "relaxed_in": "r²SCAN", "starting_structure": "a calculated one from the Materials Project"}, "ground_state": {"method": "r²SCAN", "program": "dft", "energy_above_hull_meV_per_atom": 0, "magnetic_order": "ferromagnetic", "kind_of_order_is_decided_in_this_method": false}, "notes_on_the_results": {"notes": ["Relaxing moves the nearest atoms: 4 Si by between 0.05 Å inwards and 0.16 Å outwards.", "A learned potential (PET-OMat) gave DFT its first guess, and found no other low minimum by pushing the atoms around this vacancy.", "The remaining notes are on the crystal's structure and ground state.", "Learned potentials relaxed some other structures of this formula and put them higher, and DFT didn't calculate them, so one may still be lower.", "The magnetic order is undecided, since the lowest states are too close to rank with confidence. DFT often gives a metal weak moments that the real one lacks, so this one's may not be real."]}, "run_times": {"this_property": ["The learned potential PET-OMat, relaxations of a supercell with a vacancy (83 atoms, 1 defect position): 44 s on 16 vCPUs (AMD EPYC).", "r²SCAN relaxation in a fixed cell (83 atoms, 3×3×3 k-mesh, spin-polarised, 5 steps): 16 s on one H100 GPU.", "r²SCAN single point, 2 runs (spin-polarised): 69 s (28 atoms, 360 k-points) and 3.5 min (83 atoms, 3×3×3 k-mesh) on 16 vCPUs (AMD EPYC).", "r²SCAN single point (28 atoms, 81 k-points, spin-polarised): 98 s on 4 vCPUs (Intel Xeon 6975P-C).", "r²SCAN single point (83 atoms, 120 k-points, spin-polarised): 27 s on one H100 GPU.", "r²SCAN relaxation in a fixed cell (84 atoms, 3×3×3 k-mesh, spin-polarised, 4 steps): 44 min on 16 vCPUs (AMD EPYC).", "Together these used 13 vCPU-hours and 43 s of an H100.", "Its runs, timed or not, include those on the perfect crystal, but not any shared ones behind its element's energy."]}}